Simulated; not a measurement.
{"film": "amorphous In–Ga oxide (In:Ga = 1:2)", "defect": "one added H", "method": "Plane-wave PAW DFT in VASP 6.6.1, with the potentials In_d, Ga_d_GW, Zn, O and H, at 450 eV, in a periodic amorphous cell of about 72 metal atoms, made self-consistent at the one k-point (¼, ¼, ¼). Each run begins with a rough one in PBEsol, which in a charged cell gives a BRMIX warning, as it starts from neutral atoms. Every run is a single point at a structure that r²SCAN relaxed in our DFT code, in a cell that a learned potential had quenched. A defect's structure is a minimum from a search about one site. It needn't be the lowest there, nor its charge the stable one. The cell has one defect for about 100 O, and a uniform background cancels any charge. Its O are matched to the perfect film's by the least movement, which also names any vacant site, and a distance from the defect is from the nearest of that site and its H. r²SCAN and LAK are meta-GGAs, and HSE06 is a screened hybrid. A quadrupole coupling, as NMR sees it, is C_Q = eQV_zz/h, where V_zz is the largest principal value in size of the electric field gradient at the nucleus, with the atoms at rest and no spin. η is that tensor's asymmetry, from 0 to 1, and near 1 the sign of C_Q means little. Q is 2.85783 for ²H, −25.58 for ¹⁷O, 772 for ¹¹⁵In, 107 for ⁷¹Ga and 122 for ⁶⁷Zn, in mb (Pyykkö, Mol. Phys. 116, 1328, 2018), the last good to 8%. The cores are frozen, so their polarisation is left out. The atoms described are any H, any hydroxyl's O, the nearest metal to any H on metal and, where electrons are trapped, the nearby metal or pair of metals whose spheres gain most s electrons in r²SCAN. Beside an H, those must also match the metals that hold the electrons in our DFT code. If that leaves no O or no metal, the most changed one is added, which is that within 4 Å whose 1s level the defect moves most, up or down. In, Ga and Zn count as bonded to O within 2.65, 2.35 and 2.5 Å, and to H within 2.45, 2.2 and 2.25, and H to O within 1.3.", "film's_making": "The film is modelled by 8 cubic, periodic and stoichiometric cells of 180 atoms, with no surface and no hydrogen of their own. A learned potential cooled each from a melt, at 10 K/ps from 1,900 to 700 K, at no pressure. r²SCAN relaxed the cells to zero pressure, though a cube keeps a shear stress of about 1 GPa, and aged them: it put a vacancy (neutral, and +2) or a proton at each O, or a hydride beside each metal atom, relaxed, undid that and relaxed again, and kept any form that was over 0.04 eV lower with no O–O or metal–metal bond. A wider search can still find lower ones. A sputtered or ALD film isn't made so, and its structure may differ.", "known_errors": "Against PySCF's r²SCAN with all electrons in 11 small molecules, the gradients at In, Ga and Zn were on average 10 to 12% too small with the usual potentials, and 2 to 4% with semicore ones, which free the next s and p shells. With either they were about 4% too small at O, and 3% too large at H. In four cells of amorphous InGaZnO₄, semicore potentials raised In's by 10%, Ga's by 9% and Zn's by 4%. No value here is corrected for that. In five defects' cells with the usual potentials, a cutoff of 600 eV or four k-points moved an element's in r²SCAN by under 1% on average. No larger cell was tried, and no second code has repeated a film.", "lab_check": "Against seven measured couplings of Zn, Ga and O in crystalline oxides and hydroxides, r²SCAN's median miss was 20%, which misses our bar of 15%, LAK's 20% and HSE06's 18%. r²SCAN's were 20 to 26% too small at three Ga, 43% at the one Zn, and up to 17% too large at three O. With semicore potentials, which we tried afterwards, its median miss was 18%. We found none at In or H, or in a film.", "series": "Quadrupole couplings: added H atoms in amorphous In–Ga oxide (In:Ga = 1:2)", "cell": {"name": "cell 7, site 105", "atoms_with_no_defect": "In24 Ga48 O108", "side_Å": 13.11, "film's_density_g/cm³": 5.82}, "charge": "+1", "hydrogen_is": "a hydroxyl", "atoms_within_4_Å_of_the_defect_or_described_below,_by_their_numbers_in_this_cell,_xyz_in_Å": "H 180: 0.00 0.00 0.00; O 84: -0.28 -0.67 -0.66; O 152: -0.24 1.24 1.72; Ga 46: -1.86 -0.06 -1.51; Ga 29: 1.14 -1.98 -0.78; O 105: 1.08 -1.06 2.22; O 136: 2.52 -1.00 -0.11; O 74: -2.55 1.40 -0.59; Ga 67: -0.73 -0.23 2.87; Ga 68: 2.53 0.04 1.75; O 155: 1.88 2.13 -1.51; In 8: -2.23 2.11 1.37; O 157: -1.28 0.82 -3.01; O 161: 0.54 -3.35 0.34; O 148: 3.01 1.49 0.71; Ga 57: 0.40 -2.80 2.15; In 22: 3.34 0.64 -1.33; Ga 49: 0.96 2.34 2.64; O 97: -2.52 0.40 2.63; O 88: -3.03 -1.39 -1.78; O 86: -1.10 -2.11 2.98; O 119: 1.93 -2.60 -2.30; Ga 31: 2.34 3.23 0.01", "nuclei": [{"nucleus": "²H of atom 180", "is": "a hydroxyl's H", "neighbours_(and_how_many_O_each_metal_has)": "nearest O at 0.979 and 2.14 Å; its O has Ga at 1.90 Å (4 O), Ga at 1.94 Å (4 O)", "C_Q_MHz": {"r²SCAN": 0.254, "LAK": 0.254, "HSE06": 0.255}, "η": {"r²SCAN": 0.13, "LAK": 0.13, "HSE06": 0.13}}, {"nucleus": "¹⁷O of atom 84", "is": "a hydroxyl's O", "neighbours_(and_how_many_O_each_metal_has)": "Ga at 1.90 Å (4 O), Ga at 1.94 Å (4 O); H at 0.979 Å", "from_the_defect_Å": 0.98, "in_the_perfect_film": "Ga at 1.76 Å (4 O), Ga at 1.77 Å (4 O)", "moved_from_there_Å": 0.24, "in_the_perfect_film_in_r²SCAN": {"C_Q_MHz": -6.94, "η": 0.41}, "C_Q_MHz": {"r²SCAN": 8.26, "LAK": 7.94, "HSE06": 8.44}, "η": {"r²SCAN": 0.47, "LAK": 0.58, "HSE06": 0.45}}, {"nucleus": "⁷¹Ga of atom 46", "is": "the most changed metal within 4 Å", "neighbours": "O at 1.79, 1.83, 1.86 and 1.90 Å; nearest metal Ga at 2.92 Å", "from_the_defect_Å": 2.4, "in_the_perfect_film": "O at 1.76, 1.83, 1.87 and 1.92 Å; nearest metal Ga at 3.00 Å", "moved_from_there_Å": 0.13, "in_the_perfect_film_in_r²SCAN": {"C_Q_MHz": 19.2, "η": 0.97}, "C_Q_MHz": {"r²SCAN": -16.0, "LAK": -16.1, "HSE06": -16.7}, "η": {"r²SCAN": 0.38, "LAK": 0.41, "HSE06": 0.38}}], "other_atoms_within_4_Å": {"columns": "the atom (and its neighbours), its distance from the defect in Å, C_Q in MHz in the perfect film in r²SCAN, the same here in r²SCAN, LAK and HSE06, and η here in r²SCAN", "rows": ["O 152 (InGa2) 2.14 4.17 3.02 2.83 3.13 0.44", "Ga 29 (4 O) 2.42 -21.6 19.0 19.1 19.9 0.26", "O 105 (Ga3) 2.69 4.47 4.39 -4.17 -4.54 0.99", "O 136 (In2Ga2) 2.71 -1.53 -2.02 -1.89 -2.13 0.45", "O 74 (InGa2) 2.97 4.44 4.57 4.24 4.79 0.80", "Ga 67 (5 O) 2.97 15.6 14.2 14.2 14.5 0.60", "Ga 68 (5 O) 3.07 -28.2 -24.5 -24.8 -25.6 0.19", "O 155 (InGa2) 3.21 4.94 4.58 4.16 4.85 0.73", "In 8 (6 O) 3.36 165 194 192 201 0.44", "O 157 (Ga3) 3.37 6.33 6.37 6.01 6.55 0.20", "O 161 (InGa3) 3.41 3.30 3.96 3.68 4.11 0.61", "O 148 (InGa2) 3.44 -5.13 -5.12 -4.88 -5.26 0.68", "Ga 57 (4 O) 3.55 -15.8 -14.8 -14.8 -15.5 0.88", "In 22 (6 O) 3.65 -233 -227 -224 238 1.00", "Ga 49 (4 O) 3.65 -15.1 -17.3 -17.5 -18.0 0.57", "O 97 (In2Ga) 3.66 4.22 4.15 3.87 4.27 0.60", "O 88 (InGa2) 3.78 5.94 6.16 5.73 6.37 0.47", "O 86 (Ga3) 3.82 6.16 6.04 5.71 6.20 0.34", "O 119 (Ga3) 3.97 5.66 5.32 4.92 5.54 0.83", "Ga 31 (5 O) 3.99 10.2 8.4 8.4 8.7 0.77"]}, "run_times": ["r²SCAN ground state, with core levels and field gradients, in VASP, 2 runs (180 to 181 atoms): 521 to 566 s each on 16 vCPUs (Intel Xeon).", "LAK ground state, with core levels and field gradients, in VASP (181 atoms): 781 s on 16 vCPUs (Intel Xeon).", "HSE06 ground state, with core levels and field gradients, in VASP (181 atoms): 3,940 s on 16 vCPUs (AMD EPYC)."]}